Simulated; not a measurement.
{"formula": "Rb3PaSb3Se8", "space_group": "R-3m", "property": "electric field gradients and quadrupole couplings", "method": {"name": "r²SCAN+rVV10", "program": "dft", "known_error": "In our tests on 74 crystals, none a known magnet or with a U, 83 quadrupole couplings lay typically 10% from the measured ones, but small ones can be far off, and in four salts with nearly degenerate d orbitals Fe's Mössbauer splittings were mostly 1.6 to 3 times too large."}, "notes": ["The gradients are for atoms at rest. Vzz is the tensor's principal value of largest size. A coupling is the size of eQVzz/h, for the isotope's tabulated quadrupole moment Q (Stone, IAEA, INDC(NDS)-0833, 2021). A site's number counts its element's sites in the structure's order.", "Spin–orbit coupling is left out, which can move the gradients at and beside Pa and Sb. In our tests it moved some heavy elements' by next to nothing, and Bi's in Bi₂Se₃ by over half.", "The gradients are those of the magnetic state, whose order, uneven filling of the orbitals or slight distortion can give a site a gradient or an asymmetry that the structure's symmetry forbids. Where it makes a site's atoms differ, the largest is given. An NQR line leaves out the hyperfine field of that order, which would split it.", "The remaining notes are on the crystal's structure and ground state.", "Few compounds of Pa have been made, so a missing competing phase is likelier than usual.", "A partly filled 5f shell has several states in r²SCAN, and a calculation can end in one that is up to 0.1 eV per atom above the lowest, with another gap and another ranking of the magnetic orders.", "r²SCAN puts the filled 5f levels of protactinium too high and the empty ones too low, so the real gap may be much wider than r²SCAN's.", "With spin–orbit coupling a gap in r²SCAN+rVV10 is usually too narrow, so it needn't be nearer the real one than the gap without.", "r²SCAN+rVV10 can choose the wrong magnetic order, or give one to a crystal that really has none."], "caution": "The crystal's structure or ground state is in some doubt; see the notes after the results.", "structure": {"cell": {"a": 8.363, "c": 24.105}, "sites": [["Rb", "9d", 0.5, 0, 0.5], ["Pa", "3a", 0, 0, 0], ["Sb", "9e", 0.5, 0, 0], ["Se", "6c", 0, 0, 0.2668], ["Se", "18h", 0.166, 0.834, 0.0653]], "relaxed_in": "r²SCAN+rVV10", "starting_structure": "a calculated one from the Alexandria database"}, "values": {"sites": {"Rb": {"Vzz_1e21_V_per_m2": -4.83, "asymmetry": 0.48, "isotope": "87Rb", "quadrupole_coupling_size_MHz": 15.6, "highest_NQR_line_MHz": 8.08}, "Pa": {"Vzz_1e21_V_per_m2": null}, "Sb": {"Vzz_1e21_V_per_m2": 3.19, "asymmetry": 0.09, "Vzz_axis": "at right angles to c", "isotope": "121Sb", "quadrupole_coupling_size_MHz": 41.8, "highest_NQR_line_MHz": 12.5}, "Se1": {"Vzz_1e21_V_per_m2": -2.79, "asymmetry": 0.0}, "Se2": {"Vzz_1e21_V_per_m2": -17.2, "asymmetry": 0.14}}}, "ground_state": {"method": "r²SCAN+rVV10", "program": "dft", "energy_above_hull_meV_per_atom": 51, "magnetic_order": "ferromagnetic", "kind_of_order_is_decided_in_this_method": false}, "notes_on_the_results": {"notes": ["In 10²¹ V/m², Vzz comes out as +11.0 (asymmetry 0.00) at Pa. That isn't given as a value, since the f shell may be partly filled, and this calculation can't be relied on for which of its orbitals are filled.", "Among the atoms of Sb, Vzz lies along 3 different directions.", "By Löwdin's projections, Sb's p orbital along the axis of Vzz holds 0.75 electrons, and the two across it 0.79 each on average. These counts move charge from anions to cations, so they compare only between sites with like neighbours, and to about 0.03 electron. In our tests an imbalance of under 0.2 electron followed the gradient poorly.", "The remaining notes are on the crystal's structure and ground state.", "The ground state's moments on protactinium are the spins alone, without the orbital moments that spin–orbit coupling brings. The real moments on protactinium, and their order, may be quite different, or they may vanish.", "The magnetic order is undecided, since the lowest states are too close to rank with confidence.", "The magnetic order is in doubt, since the runs that ranked the orders may have filled the orbitals differently."]}, "run_times": {"this_property": ["r²SCAN+rVV10 single point with electric field gradients (15 atoms, 108 k-points, spin-polarised): 55 s on 16 vCPUs (Intel Xeon).", "r²SCAN+rVV10 single point (15 atoms, 108 k-points, spin-polarised): 47 s on 16 vCPUs (Intel Xeon).", "Together these used 27 vCPU-minutes."]}}